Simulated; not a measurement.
{"formula": "MgIn2Se2S2", "space_group": "R-3m", "property": "large polarons", "method": {"name": "r²SCAN+rVV10, by Fröhlich's model and Feynman's solution of it, from the band masses, the Born charges and the vibrations at Γ, with the response to a field in r²SCAN", "program": "dft", "known_error": "In our tests on six simple semiconductors and halides, the electrons' coupling lay within 20% of the value that follows from measurements in five (listed by Devreese, arXiv:cond-mat/0004497) and was half of it in CuCl (whose measured phonon we took from memory), and holes, edges of d or f bands and compounds of Pb, Bi or Po weren't tested."}, "notes": ["Spin–orbit coupling is left out. Where an edge is made of the levels of In or Se, other than s levels, it can change that carrier's mass severalfold, and the other values change with the mass.", "Masses are in electron masses, at the polar phonons' energy from each band edge, and α is the Fröhlich coupling. The model leaves out short-range forces, which can trap a carrier whatever its α.", "Here k is in the reciprocal vectors of the cell that is given.", "The remaining notes are on the crystal's structure and ground state.", "The gap in r²SCAN+rVV10 is typically 20 to 30% too narrow, by our tests."], "structure": {"cell": {"a": 3.986, "c": 38.939}, "sites": [["Mg", "3a", 0, 0, 0], ["In", "6c", 0, 0, 0.2397], ["Se", "6c", 0, 0, 0.1259], ["S", "6c", 0, 0, 0.3009]], "relaxed_in": "r²SCAN+rVV10", "starting_structure": "a calculated one, made by putting other elements into a structure from the Materials Project or the Crystallography Open Database and relaxing it with the learned potential PET-OMat"}, "values": {"electron_frohlich_coupling": 0.715, "electron_polaron_binding_meV": 19, "electron_polaron_mass_m_e": 0.19, "hole_frohlich_coupling": 2.99, "hole_polaron_binding_meV": 83, "hole_polaron_mass_m_e": null, "mean_longitudinal_polar_phonon_meV": 26}, "ground_state": {"method": "r²SCAN+rVV10", "program": "dft", "energy_above_hull_meV_per_atom": 9, "magnetic_order": "none"}, "notes_on_the_results": {"notes": ["ε∞ is 5.78 and ε₀ is 10.2, and 1/ε∞ − 1/ε₀, as a mean over directions, is 0.0733. The longitudinal polar modes that screen most lie between 6 and 48 meV. One mean stands for them only roughly.", "Electrons, at Γ: the conductivity mass is 0.17, and α uses ⟨√m⟩² = 0.17. Summed over the polar modes, α is 0.71, and with a mean phonon of 26 meV the length √(ħ/2mω) is 29.5 Å. The polaron is bound by 18.9 meV, and its mass is 0.19.", "Holes, at a point near k = (0, 0.1, 0.4): the conductivity mass is 3.0, and α uses ⟨√m⟩² = 3.1. Summed over the polar modes, α is 2.99, and with a mean phonon of 26 meV the length √(ħ/2mω) is 6.8 Å. The polaron is bound by 82.6 meV, and its mass is 8.1. With the band's anisotropy, the coupling adds to the polaron's mass, to first order, as α = 4.58 would in a round band. By direction and band, the masses run from about 0.86 to 12 or more, so one mass stands for them only roughly. The band is no ellipsoid, and by a rough estimate its warping could change the polaron's mass by over a fifth. So the polaron's mass counts as no value.", "Each band within 0.12 eV of an edge is calculated out to 0.4 Å⁻¹ from it, and interpolated smoothly between the calculated directions. The conductivity mass is from the carriers' mean squared speed in those bands, by Boltzmann's weights. Their kT is set to two fifths of the phonons' energy, so that a parabolic band's current would be carried at that energy.", "For the coupling and the range of masses, a band is taken as a parabola in each direction, which understates α and the polaron's mass where it flattens further out. Where it doesn't reach the phonons' energy, the parabola is fitted where it comes nearest to that, and is rough. In the coupling, a split-off band counts by its Boltzmann factor at 300 K, or is left out if it's over 0.04 eV away and flat in some direction. A polaron's mass is the conductivity mass times the factor that Feynman's whole solution gives for the ellipsoid that best fits its band."]}, "run_times": {"this_property": ["r²SCAN+rVV10 finite-difference Γ-point phonons with their ground state (7 atoms, 100 k-points): 21 s on 16 vCPUs (AMD EPYC).", "r²SCAN DFPT permittivity and Born charges with their ground state (7 atoms, 100 k-points, further k-points of its own for the field's response): 38 s on 4 vCPUs (Intel Xeon 6975P-C).", "r²SCAN+rVV10 single point with band energies, 2 runs (7 atoms, 64 k-points): 7 s (bands at 1 k-point) and 10 s (bands at 56 k-points) on 4 vCPUs (AMD EPYC).", "r²SCAN+rVV10 single point with band energies (7 atoms, 64 k-points, bands at 197 k-points): 6 s on 16 vCPUs (AMD EPYC).", "r²SCAN+rVV10 single point with band energies (7 atoms, 64 k-points, bands at 197 k-points): 37 s on 4 vCPUs (Intel Xeon).", "Together these used 13 vCPU-minutes."]}}